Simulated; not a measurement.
{"formula": "La2Pt6SnB", "space_group": "R-3m", "property": "plasma frequency and Fermi velocity", "method": {"name": "r²SCAN", "program": "The DFT code and BoltzTraP2 26.3.1", "known_error": "In our tests on 28 metals, its plasma frequencies missed the measured ones by 13% in the median and were mostly too high, most of all in the magnets Fe and FeSn, at 1.7 and 2.6 times the measured."}, "notes": ["BoltzTraP2 interpolated the bands from 819 irreducible k-points. The sums over the Fermi surface are at 300 K, without spin–orbit coupling. The plasma frequency is Drude's, unscreened. All electrons are taken to have one mean free path λ, which isn't calculated. Correlations that make electrons heavier are left out."], "structure": {"cell": {"a": 5.803, "c": 19.97}, "sites": [["La", "6c", 0, 0, 0.2761], ["Pt", "18h", 0.1626, 0.8374, 0.1062], ["Sn", "3a", 0, 0, 0], ["B", "3b", 0, 0, 0.5]], "relaxed_in": "r²SCAN", "starting_structure": "a calculated one from the Alexandria database"}, "values": {"plasma_frequency_eV": 3.21, "rms_fermi_velocity_1e5_m_per_s": 3.85, "resistivity_times_mean_free_path_1e-16_ohm_m2": 21.0, "lowest_plasma_frequency_eV": 3.01, "highest_plasma_frequency_eV": 3.58, "resistivity_times_mean_free_path_along_best_axis_1e-16_ohm_m2": 15.5, "resistivity_times_mean_free_path_along_worst_axis_1e-16_ohm_m2": 25.5}, "ground_state": {"method": "r²SCAN", "program": "dft", "energy_above_hull_meV_per_atom": 61, "magnetic_order": "none"}, "notes_on_the_results": {"notes": ["The plasma frequency is 3.01 eV in the ab plane and 3.58 along c, with a root mean square of 3.21. On their own k-mesh, these sums have 0.52 states per eV and atom at the Fermi level.", "The resistivity times λ is 25.5 × 10⁻¹⁶ Ω m² in the ab plane and 15.5 along c, with a harmonic mean of 21.0."]}, "run_times": {"this_property": ["r²SCAN single point with band energies (10 atoms, 245 k-points, bands at 55 k-points): 22 s on 4 vCPUs (AMD EPYC).", "r²SCAN single point with band energies, 6 runs (10 atoms, 245 k-points): from 10 s (bands at 144 k-points) to 23 s (bands at 819 k-points) on 16 vCPUs (AMD EPYC), summing to 1.8 min.", "BoltzTraP2, band interpolation and Boltzmann transport, 4 runs (10 atoms, 4 bands): from 3 s (55 irreducible k-points) to 8 s (819 irreducible k-points) on 4 vCPUs (AMD EPYC), summing to 19 s.", "Together these used 32 vCPU-minutes."]}}